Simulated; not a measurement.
{"formula": "La2ZnSnSe5", "space_group": "Cmc2_1", "property": "band gap", "method": {"name": "HSE06, without phonons or spin–orbit coupling, but for the values that name the coupling", "program": "dft", "known_error": "In our tests on 27 semiconductors to which it gave under 1 eV, HSE06 missed the measured gap by 0.2 eV on average."}, "notes": ["HSE06's band edges were sought on its k-mesh, at points where the ground state's bands lie at or near their edges, and where its own levels pointed to a narrower gap. So a place that symmetry doesn't fix is usually taken from those bands, and is only rough.", "The change that spin–orbit coupling makes to the gap is from HSE06 made self-consistent with it.", "Coordinates of k are in the reciprocal axes of the conventional cell."], "values": {"band_gap_eV": 0.92, "gap_type": "indirect", "valence_top_at": "near k = (0.28, 1, 0)", "conduction_bottom_at": "zone-boundary point k = (0, 1, 0)", "least_direct_gap_eV": 1.3, "least_direct_gap_at": "near k = (0, 1, 0.28)", "band_gap_with_spin_orbit_eV": 0.92, "least_direct_gap_with_spin_orbit_eV": 1.29}, "structure": {"cell": {"a": 4.163, "b": 18.092, "c": 12.266}, "sites": [["La", "4a", 0, 0.1104, 0], ["La", "4a", 0, 0.1268, 0.3777], ["Zn", "4a", 0, 0.4443, 0.2336], ["Sn", "4a", 0, 0.2043, 0.6716], ["Se", "4a", 0, 0.0423, 0.629], ["Se", "4a", 0, 0.2863, 0.006], ["Se", "4a", 0, 0.3199, 0.3409], ["Se", "4a", 0, 0.3634, 0.6847], ["Se", "4a", 0, 0.4948, 0.9107]], "relaxed_in": "r²SCAN+rVV10", "starting_structure": "a calculated one from the Alexandria database"}, "ground_state": {"method": "r²SCAN+rVV10", "program": "dft", "energy_above_hull_meV_per_atom": 58, "band_gap_eV": 0.67, "band_gap_with_spin_orbit_eV": 0.67, "magnetic_order": "none"}, "run_times": {"this_property": ["HSE06 single point with band energies (18 atoms, 60 k-points, bands at 5 k-points): 61 s on 32 vCPUs (AMD EPYC).", "HSE06 single point with band energies (18 atoms, 10 k-points, bands at 4 k-points): 34 s on 16 vCPUs (Intel Xeon).", "HSE06+SOC single point with band energies (18 atoms, 10 k-points, bands at 4 k-points): 2.9 min on 32 vCPUs (AMD EPYC).", "Together these used 2.2 vCPU-hours."]}}